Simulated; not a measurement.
{"formula": "Mg6PtCu5", "space_group": "Cmmm", "property": "plasma frequency and Fermi velocity", "method": {"name": "r²SCAN", "program": "The DFT code and BoltzTraP2 26.3.1", "known_error": "In our tests on 28 metals, its plasma frequencies missed the measured ones by 13% in the median and were mostly too high, most of all in the magnets Fe and FeSn, at 1.7 and 2.6 times the measured."}, "notes": ["BoltzTraP2 interpolated the bands from 6196 irreducible k-points. The sums over the Fermi surface are at 300 K, without spin–orbit coupling. The plasma frequency is Drude's, unscreened. All electrons are taken to have one mean free path λ, which isn't calculated. Correlations that make electrons heavier are left out."], "structure": {"cell": {"a": 4.42, "b": 13.287, "c": 6.231}, "sites": [["Mg", "4k", 0, 0, 0.2502], ["Mg", "8n", 0, 0.3335, 0.2494], ["Pt", "2b", 0.5, 0, 0], ["Cu", "2c", 0.5, 0, 0.5], ["Cu", "4i", 0, 0.1659, 0], ["Cu", "4j", 0, 0.1672, 0.5]], "relaxed_in": "r²SCAN", "starting_structure": "a calculated one from the Alexandria database"}, "values": {"plasma_frequency_eV": 7.3, "rms_fermi_velocity_1e5_m_per_s": 10.2, "resistivity_times_mean_free_path_1e-16_ohm_m2": 9.71, "lowest_plasma_frequency_eV": 7.04, "highest_plasma_frequency_eV": 7.53, "resistivity_times_mean_free_path_along_best_axis_1e-16_ohm_m2": 9.24, "resistivity_times_mean_free_path_along_worst_axis_1e-16_ohm_m2": 10.3}, "ground_state": {"method": "r²SCAN", "program": "dft", "energy_above_hull_meV_per_atom": 75, "magnetic_order": "none"}, "notes_on_the_results": {"notes": ["The plasma frequency is 7.53 eV along a, 7.31 along b and 7.04 along c, with a root mean square of 7.30. On their own k-mesh, these sums have 0.30 states per eV and atom at the Fermi level.", "The resistivity times λ is 9.24 × 10⁻¹⁶ Ω m² along a, 9.64 along b and 10.3 along c, with a harmonic mean of 9.71.", "The remaining notes are on the crystal's structure and ground state.", "The crystal's relaxation began in space group P2/m with 12 atoms in the primitive cell, and ended within 0.03 Å of the higher symmetry of space group Cmmm."]}, "run_times": {"this_property": ["r²SCAN single point with band energies, 17 runs (12 atoms, 270 k-points): from 13 s (bands at 123 k-points) to 41 s (bands at 814 k-points) on 16 vCPUs (Intel Xeon), summing to 8.1 min.", "BoltzTraP2, band interpolation and Boltzmann transport, 4 runs (12 atoms, 8 bands): from 13 s (123 irreducible k-points) to 36 s (2,266 irreducible k-points) on 4 vCPUs, summing to 75 s.", "BoltzTraP2, band interpolation and Boltzmann transport (12 atoms, 8 bands, 6,196 irreducible k-points): 96 s on 32 vCPUs (AMD EPYC).", "Together these used 3.1 vCPU-hours."]}}